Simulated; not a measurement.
{"formula": "SnGe7Te8", "space_group": "R3m", "property": "point defect", "of": {"defect": "Sb on Sn's site"}, "method": {"name": "r²SCAN+rVV10 supercell at one k-point, searched from several starting structures in PBEsol, corrected for its size, and set against HSE06's band edges, with the energies from a larger supercell of 128 atoms at four k-points", "program": "VASP 6.6.1, with our DFT code for the band edges and the permittivity, and pydefect 0.10.1 for the correction", "known_error": "Twenty donors' levels were 0.15 eV from measured ones on average, but the seven deeper than 0.1 eV were 0.4 off and the worst 1.4; formation energies were 0.5 eV off for Schottky and Frenkel pairs, nearly all in halides, and a like calculation of neutral oxygen vacancies was 0.8 eV off; those tests had no larger supercell."}, "notes": ["Charges from +1 to −1 were calculated, in a supercell of 64 atoms whose images lie 12.1 Å apart. There, at one mean-value k-point, away from Γ, VASP relaxed eight defect structures with PBEsol, and then, with r²SCAN+rVV10, the best at each charge that the defect held. A relaxation stops, often at its first step in the second functional, once it is predicted to gain under 4 meV more in the first or 8 meV in the second, and that gain is counted. One that runs out of steps may have up to 50 meV left. The size correction (after Kumagai and Oba) uses a static permittivity of 34 to 93 by axis, from our DFT code's perturbation theory with r²SCAN. That functional gives this crystal a direct gap of only 0.38 eV, so the permittivity is a rough one, from a coarse k-mesh that avoids the points of high symmetry.", "Only the nearest neighbours are listed, so longer bonds may be left out.", "The remaining notes are on the crystal's structure and ground state.", "The ground state's two gaps alone don't show whether spin–orbit coupling has inverted the bands."], "caution": "Some of these results are doubtful; see the notes after them.", "values": {"host_band_gap_eV": 0.56, "stable_charges": null, "transition_levels": [{"charges": "+1/0", "above_valence_band_eV": null, "below_conduction_band_eV": null}], "formation_energy_with_fermi_level_at_valence_band_top_eV": {"+1": 0.26, "0": null}, "formation_energy_with_fermi_level_in_mid_gap_eV": null, "growth_for_these_energies": {"favours_the_defect": "most", "chemical_potentials_from_elements_at_0_K_eV": {"Sb": -0.13, "Sn": -0.43}, "in_equilibrium_with": ["the phases into which the crystal would decompose, in its place", "elemental Ge", "solid GeTe from Alexandria", "solid SnSb₆Te₁₀ (structure by analogy)"]}, "unpaired_electrons": {"+1": 0, "0": 1}}, "structure": {"cell": {"a": 8.415, "c": 21.837}, "sites": [["Sn", "3a", 0, 0, 0], ["Ge", "3a", 0, 0, 0.4979], ["Ge", "9b", 0.1672, 0.8328, 0.3267], ["Ge", "9b", 0.1662, 0.8338, 0.8279], ["Te", "3a", 0, 0, 0.2611], ["Te", "3a", 0, 0, 0.7614], ["Te", "9b", 0.1619, 0.8381, 0.5923], ["Te", "9b", 0.1685, 0.8315, 0.0964]], "relaxed_in": "r²SCAN+rVV10", "starting_structure": "an ordered model of a disordered alloy, made by putting other elements into a structure from the Materials Project or the Crystallography Open Database and relaxing it with the learned potential PET-OMat"}, "ground_state": {"method": "r²SCAN+rVV10", "program": "our DFT code", "energy_above_hull_meV_per_atom": 30, "magnetic_order": "none"}, "notes_on_the_results": {"notes": ["Aligned by the mean electrostatic potential, HSE06's valence-band top lies 0.08 eV below r²SCAN+rVV10's, and its conduction-band bottom 0.11 eV above r²SCAN+rVV10's, whose gap is 0.37 eV with the supercell's settings. These values leave out spin–orbit coupling, which narrows the ground state's gap by 0.02 eV. Unless it is said below, a deep level stays put while those edges move, so its depth changes by that edge's shift.", "With r²SCAN+rVV10, VASP also relaxed the states that the first supercell counted, and that come within 1 eV of being stable, in a larger supercell, of 128 atoms whose images lie 16.8 Å apart, and corrected them likewise. That changed their energies by −0.02 eV at +1. Those relaxations had one k-point, and the energies are from a last single point on a shifted 2×2×2 mesh, which is four k-points. In the first supercell the perfect crystal's atoms relaxed by 0.17 Å (root mean square) from the structure that gives its band edges, and in the larger by only 0.02 Å. So the first move is taken to be an artefact of that cell's one k-point, and those changes include undoing it. The search for the defect's site and structures, and for the charges that it holds, was made in the first cell, so a lower site or state may have been missed, and the bond lengths that are given here are rough. The results include those changes, while the structures and the energy of any state that wasn't run there are the first cell's. Counting from the valence-band top, the first cell alone gave (+1/0) at 0.48 eV. Not all of that is settled.", "Not every state passed its checks in the larger supercell: at a charge of 0, a carrier spread further into the band's own states there; at a charge of −1, a carrier spread further into the band's own states there. So that cell gives no settled energy at a charge of 0 or −1. Any figure for those charges is only rough, and takes its change from the nearest states that passed, as −0.02 eV at 0 and −0.02 eV at −1. That leaves the list of stable charges, the formation energy in mid-gap and the level (+1/0) unsettled.", "At a charge of 0 the electron has a wide orbital made of the band's own states, so that electron's energy is counted from the conduction-band bottom, and moves with it from r²SCAN to HSE06.", "At a charge of +1, it has 6 Te at 2.88 to 3.30 Å, where Sn had 6 Te at 2.98 to 3.23 Å. At a charge of 0, with one unpaired electron and 30% of the atoms' spin on one Sb and one Ge, it has 6 Te at 2.89 to 3.29 Å, where Sn had 6 Te at 2.98 to 3.23 Å.", "These energies put the crystal 30 meV per atom above its competing phases of other formulas, which is within the functional's error, so it is taken as level with them, which narrows the chemical potentials' range or fixes them.", "A state at a charge of −1 isn't counted, since a carrier is too loosely held for this method to be trusted on its energy.", "These numbers aren't settled, and are only for information. The charges that came out stable are +1 and 0. With the Fermi level at the valence-band top, the formation energy came out at 0.73 eV at a charge of 0. Counted from the valence-band top, the runs put the level (+1/0) at 0.48 eV. In mid-gap the formation energy came out at 0.53 eV.", "The remaining notes are on the crystal's structure and ground state.", "In r²SCAN+rVV10, a gap as narrow as this crystal's is often half the real one, or less."]}, "run_times": {"this_property": ["Our DFT code, r²SCAN single point, 2 runs (16 atoms): 9 s (3×3×3 k-mesh) and 27 s (108 k-points) on 4 vCPUs (Intel Xeon 6975P-C).", "Our DFT code, r²SCAN single point with band energies, 4 runs (16 atoms): from 13 s (4×4×4 k-mesh, bands at 3 k-points) to 1.9 min (4×4×4 k-mesh, bands at 50 k-points) on 4 vCPUs, summing to 3.2 min.", "Our DFT code, HSE06 single point with band energies (16 atoms, 50 k-points, bands at 3 k-points): 4.4 min on 16 vCPUs (AMD EPYC).", "Our DFT code, r²SCAN DFPT permittivity and Born charges with their ground state (16 atoms, 25 k-points): 4.3 min on 16 vCPUs (AMD EPYC).", "Our DFT code, r²SCAN DFPT Γ-point phonons with their ground state (16 atoms, 25 k-points): 29 min on 16 vCPUs (AMD EPYC).", "pydefect, finite-size charge corrections, 12 runs: 2 to 5 s each on 4 vCPUs, summing to 33 s.", "Its runs, timed or not, include those on the perfect crystal, and any on an element, but not those behind its hull of competing phases."]}}